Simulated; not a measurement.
{"formula": "Na2Y2O(BO3)2", "space_group": "P2_1/c", "property": "electric field gradients and quadrupole couplings", "method": {"name": "r²SCAN", "program": "dft", "known_error": "In our tests on 74 crystals, 83 quadrupole couplings of various elements lay typically 10% from the measured ones, and within 25% four times in five, though small ones can be far off."}, "notes": ["The gradients are for atoms at rest. Vzz is the tensor's principal value of largest size. A coupling is the size of eQVzz/h, for the isotope's tabulated quadrupole moment Q (Stone, IAEA, INDC(NDS)-0833, 2021). A site's number counts its element's sites in the structure's order.", "The remaining notes are on the crystal's structure and ground state.", "The gap in r²SCAN is typically 20 to 30% too narrow, by our tests."], "caution": "Some of these results are doubtful; see the notes after them.", "values": {"sites": {"Na1": {"Vzz_1e21_V_per_m2": 1.15, "asymmetry": 0.48, "isotope": "23Na", "quadrupole_coupling_size_MHz": 2.88, "highest_NQR_line_MHz": 1.49}, "Na2": {"Vzz_1e21_V_per_m2": 1.36, "asymmetry": 0.71, "isotope": "23Na", "quadrupole_coupling_size_MHz": 3.43, "highest_NQR_line_MHz": 1.85}, "Y1": {"Vzz_1e21_V_per_m2": -6.03, "asymmetry": 0.65}, "Y2": {"Vzz_1e21_V_per_m2": -11.0, "asymmetry": 0.6}, "B1": {"Vzz_1e21_V_per_m2": 2.63, "asymmetry": 0.32, "Vzz_axis": "at 90° to its shortest bond (to O)", "isotope": "11B", "quadrupole_coupling_size_MHz": 2.58, "highest_NQR_line_MHz": 1.31}, "B2": {"Vzz_1e21_V_per_m2": 2.62, "asymmetry": 0.24, "Vzz_axis": "at 90° to its shortest bond (to O)", "isotope": "11B", "quadrupole_coupling_size_MHz": 2.57, "highest_NQR_line_MHz": 1.3}, "O1": {"Vzz_1e21_V_per_m2": -5.3, "asymmetry": 0.51, "isotope": "17O", "quadrupole_coupling_size_MHz": 3.28, "highest_NQR_line_MHz": 0.94}, "O2": {"Vzz_1e21_V_per_m2": -5.53, "asymmetry": 0.6, "isotope": "17O", "quadrupole_coupling_size_MHz": 3.42, "highest_NQR_line_MHz": 0.967}, "O3": {"Vzz_1e21_V_per_m2": -5.63, "asymmetry": 0.44, "isotope": "17O", "quadrupole_coupling_size_MHz": 3.49, "highest_NQR_line_MHz": 1.01}, "O4": {"Vzz_1e21_V_per_m2": 5.74, "asymmetry": 0.84, "isotope": "17O", "quadrupole_coupling_size_MHz": 3.55, "highest_NQR_line_MHz": 0.964}, "O5": {"Vzz_1e21_V_per_m2": 4.84, "asymmetry": 0.77, "isotope": "17O", "quadrupole_coupling_size_MHz": 3.0, "highest_NQR_line_MHz": 0.823}, "O6": {"Vzz_1e21_V_per_m2": -5.37, "asymmetry": 0.83, "isotope": "17O", "quadrupole_coupling_size_MHz": 3.32, "highest_NQR_line_MHz": 0.904}, "O7": {"Vzz_1e21_V_per_m2": 1.02, "asymmetry": 0.41, "isotope": "17O", "quadrupole_coupling_size_MHz": 0.63, "highest_NQR_line_MHz": 0.183}}}, "structure": {"cell": {"a": 10.571, "b": 6.221, "c": 10.218, "beta": 117.8}, "sites": [["Na", "4e", 0.0237, 0.0581, 0.261], ["Na", "4e", 0.1101, 0.7318, 0.0484], ["Y", "4e", 0.3161, 0.0811, 0.9128], ["Y", "4e", 0.484, 0.5403, 0.1822], ["B", "4e", 0.1837, 0.2477, 0.5805], ["B", "4e", 0.2914, 0.6522, 0.851], ["O", "4e", 0.1019, 0.1648, 0.9438], ["O", "4e", 0.1301, 0.1468, 0.6629], ["O", "4e", 0.1832, 0.7549, 0.3659], ["O", "4e", 0.3325, 0.2373, 0.1338], ["O", "4e", 0.3492, 0.7422, 0.2709], ["O", "4e", 0.3508, 0.0431, 0.4135], ["O", "4e", 0.4737, 0.6243, 0.5969]], "relaxed_in": "r²SCAN", "starting_structure": "a measured one from the Crystallography Open Database"}, "ground_state": {"method": "r²SCAN", "program": "dft", "energy_above_hull_meV_per_atom": 0, "magnetic_order": "none"}, "notes_on_the_results": {"notes": ["By Löwdin's projections, B1's p orbital along the axis of Vzz holds 0.58 electrons, and the two across it 0.65 each on average; B2's p orbital along the axis of Vzz holds 0.58 electrons, and the two across it 0.66 each on average. These counts move charge from anions to cations, so they compare only between sites with like neighbours, and to about 0.03 electron. In our tests an imbalance of under 0.2 electron followed the gradient poorly.", "Where the asymmetry is near 1, Vzz's sign and axis say little."]}, "run_times": {"this_property": ["r²SCAN single point with electric field gradients (52 atoms, 72 k-points): 23 s on 16 vCPUs (AMD EPYC).", "r²SCAN single point (52 atoms, 72 k-points): 46 s on 16 vCPUs (Intel Xeon).", "Together these used 18 vCPU-minutes."]}}